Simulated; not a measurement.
{"formula": "Cs2Ti2O5", "space_group": "C2/m", "property": "spin–orbit splittings at the band edges", "method": {"name": "r²SCAN with spin–orbit coupling", "program": "dft", "known_error": "In our tests on 11 semiconductors with no atom heavier than tellurium, r²SCAN's split-off energies were typically 5% under the measured ones (in Carrier and Wei, arXiv:cond-mat/0403409), while its gaps are usually too narrow, and its spin splittings have had only one test against measurement (Sakano et al., arXiv:1205.3005)."}, "notes": ["The bands, and so the gap, were made self-consistent with spin–orbit coupling, with no atom moved.", "The crystal has an inversion, which with time reversal keeps every level twofold, so no band's spins are split.", "Coordinates of k are in the reciprocal axes of the conventional cell.", "The remaining notes are on the crystal's structure and ground state.", "In a wide-gap oxide of Ti, V, Nb, Ta, Mo or W, the gap in r²SCAN is typically 0 to 15% below the measured edge of absorption, by our tests."], "structure": {"cell": {"a": 11.406, "b": 3.847, "c": 7.511, "beta": 101.28}, "sites": [["Cs", "4i", 0.3958, 0, 0.6508], ["Ti", "4i", 0.1466, 0, 0.9183], ["O", "2a", 0, 0, 0], ["O", "4i", 0.1189, 0, 0.6854], ["O", "4i", 0.3216, 0, 0.019]], "relaxed_in": "r²SCAN", "starting_structure": "a calculated one, made by putting other elements into a structure from the Materials Project or the Crystallography Open Database and relaxing it with the learned potential PET-OMat"}, "values": {"r²SCAN_gap_without_the_coupling_eV": 3.91, "r²SCAN_gap_with_the_coupling_eV": 3.91, "valence_top_at": "near k = (0.02, 0.4, −0.5)", "conduction_bottom_at": "Γ", "valence_spin_splitting_meV": 0, "valence_spin_splitting_coefficient_α_eV_Å": 0, "conduction_spin_splitting_meV": 0, "conduction_spin_splitting_coefficient_α_eV_Å": 0}, "ground_state": {"method": "r²SCAN", "program": "dft", "energy_above_hull_meV_per_atom": 0, "magnetic_order": "none"}, "notes_on_the_results": {"notes": ["Without the coupling, neither edge is a threefold level that lies clear of the other bands, so no split-off energy is given."]}, "run_times": {"this_property": ["r²SCAN+SOC single point with band energies (9 atoms, 60 k-points, with a search for the band edges over many further k-points): 9 s on 16 vCPUs (AMD EPYC)."]}}